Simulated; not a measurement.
{"formula": "Mg2CuAu4", "space_group": "I4/mmm", "property": "plasma frequency and Fermi velocity", "method": {"name": "r²SCAN", "program": "The DFT code and BoltzTraP2 26.3.1", "known_error": "In our tests on 28 metals, its plasma frequencies missed the measured ones by 13% in the median and were mostly too high, most of all in the magnets Fe and FeSn, at 1.7 and 2.6 times the measured."}, "notes": ["BoltzTraP2 interpolated the bands from 963 irreducible k-points. The sums over the Fermi surface are at 300 K, without spin–orbit coupling. The plasma frequency is Drude's, unscreened. All electrons are taken to have one mean free path λ, which isn't calculated. Correlations that make electrons heavier are left out."], "structure": {"cell": {"a": 5.674, "c": 7.69}, "sites": [["Mg", "4c", 0, 0.5, 0], ["Cu", "2a", 0, 0, 0], ["Au", "8f", 0.25, 0.25, 0.25]], "relaxed_in": "r²SCAN", "starting_structure": "a calculated one from the Alexandria database"}, "values": {"plasma_frequency_eV": 6.4, "rms_fermi_velocity_1e5_m_per_s": 10.6, "resistivity_times_mean_free_path_1e-16_ohm_m2": 13.6, "lowest_plasma_frequency_eV": 6.06, "highest_plasma_frequency_eV": 6.56, "resistivity_times_mean_free_path_along_best_axis_1e-16_ohm_m2": 13.0, "resistivity_times_mean_free_path_along_worst_axis_1e-16_ohm_m2": 14.9}, "ground_state": {"method": "r²SCAN", "program": "dft", "energy_above_hull_meV_per_atom": 67, "magnetic_order": "none"}, "notes_on_the_results": {"notes": ["The plasma frequency is 6.56 eV in the ab plane and 6.06 along c, with a root mean square of 6.40. On their own k-mesh, these sums have 0.25 states per eV and atom at the Fermi level.", "The resistivity times λ is 13.0 × 10⁻¹⁶ Ω m² in the ab plane and 14.9 along c, with a harmonic mean of 13.6."]}, "run_times": {"this_property": ["r²SCAN single point with band energies, 2 runs (7 atoms, 7×7×7 k-mesh): 12 s (bands at 66 k-points) and 18 s (bands at 150 k-points) on 4 vCPUs (AMD EPYC).", "r²SCAN single point with band energies, 5 runs (7 atoms, 7×7×7 k-mesh): from 10 s (bands at 405 k-points) to 17 s (bands at 963 k-points) on 16 vCPUs (AMD EPYC), summing to 62 s.", "BoltzTraP2, band interpolation and Boltzmann transport, 4 runs (7 atoms, 4 bands): from 8 s (150 irreducible k-points) to 14 s (963 irreducible k-points) on 4 vCPUs (AMD EPYC), summing to 42 s.", "Together these used 21 vCPU-minutes."]}}